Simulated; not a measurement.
{"formula": "Sr3In5", "space_group": "Cmcm", "property": "pair of antisites", "of": {"defect": "In and Sr on each other's sites", "charge": 0}, "method": {"name": "r²SCAN supercell, relaxed in a fixed cell", "program": "dft", "known_error": "It wasn't checked against measurement; in our tests larger cells changed it by up to 0.52 eV, and may change it by more where the two atoms aren't neighbours or leave their sites."}, "notes": ["Two nearby atoms of unlike elements, from among In and Sr, were exchanged in a supercell of 48 atoms that repeats every 9.6 Å, and all atoms were relaxed in the fixed cell.", "An element's sites are numbered in the order in which the structure lists them."], "values": {"energy_to_exchange_two_nearby_atoms_eV": 2.61}, "structure": {"cell": {"a": 4.981, "b": 12.007, "c": 16.772}, "sites": [["Sr", "4c", 0, 0.1347, 0.25], ["Sr", "8f", 0, 0.412, 0.1091], ["In", "4c", 0, 0.8443, 0.25], ["In", "8f", 0, 0.1162, 0.0333], ["In", "8f", 0, 0.2914, 0.6013]], "relaxed_in": "r²SCAN", "starting_structure": "a calculated one from the Materials Cloud three-dimensional crystals database, as copied in the data set Massive Atomic Diversity"}, "ground_state": {"method": "r²SCAN", "program": "dft", "energy_above_hull_meV_per_atom": 3, "magnetic_order": "none"}, "notes_on_the_results": {"notes": ["The cheapest pair that stays exchanged is In1–Sr1 (3.49 Å), whose exchange takes 2.61 eV.", "The mean distance to the atoms that were nearest to each site goes from 2.98 to 3.36 Å with Sr on In1's site (2 In) and from 3.60 to 3.47 Å with In on Sr1's site (1 Sr and 8 In, which end at 3.24 to 3.63 Å). One Sr atom moves by 0.7 Å.", "A learned potential (PET-OMat) gave DFT its first guesses, and found no other low minimum by pushing the atoms around this pair, leaving aside any in which it goes back. Also relaxed: In2–Sr1 (3.64 Å), 0.19 eV higher; In2–Sr2 (3.77 Å), 0.21 eV higher; In2–Sr2 (3.72 Å), 0.24 eV higher; In3–Sr2 (3.81 Å), 0.27 eV higher; In3–Sr1 (3.63 Å), 0.46 eV higher; In3–Sr2 (3.56 Å), 0.49 eV higher; In1–Sr2 (3.53 Å), 0.50 eV higher. That comparison is only on the relaxation's coarser k-points. In2–Sr2 (3.47 Å), In1–Sr1 (3.54 Å) and In3–Sr2 (3.49 Å) don't count, since on relaxing one of the two atoms goes back to its own site. But the exchange of In2–Sr2 (3.47 Å) then leaves another defect, with an atom of In 3.0 Å from the nearest In site. That takes only about 1.9 eV, on the relaxation's k-points and with no further check, so the crystal may disorder more easily than its swap suggests."]}, "run_times": {"this_property": ["The learned potential PET-OMat, relaxations of a supercell with an antisite pair (48 atoms, 11 defect positions): 41 s on 16 vCPUs (Intel Xeon).", "r²SCAN relaxation in a fixed cell, 12 runs (48 atoms, 16 k-points): from 41 s (4 steps) to 3.1 min (16 steps) on 16 vCPUs, summing to 18 min.", "r²SCAN single point, 2 runs: 19 s (16 atoms, 288 k-points) and 1.9 min (48 atoms, 96 k-points) on 16 vCPUs (AMD EPYC).", "r²SCAN single point (16 atoms, 48 k-points): 17 s on 4 vCPUs (AMD EPYC).", "Together these used 5.7 vCPU-hours.", "Its runs, timed or not, include those on the perfect crystal."]}}